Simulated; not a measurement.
{"formula": "ThOTe", "space_group": "P4/nmm", "property": "relaxed structure and ground state", "method": {"name": "r²SCAN+D4", "program": "dft", "in_general": "The crystal is relaxed with density functional theory in a plane-wave PAW code, using r²SCAN+D4, with spin. That is r²SCAN, a meta-GGA functional, with the D4 correction for dispersion forces. DFT starts from a learned potential's guess (PET-MAD or PET-OMat) where that lies near the starting structure, and from the starting structure too where the guess goes far. A few collinear magnetic orders are tried wherever a moment survives, and the relaxation keeps the starting symmetry unless such an order lowers it. All this is at 0 K, for perfectly ordered crystals, without zero-point energy, spin–orbit coupling or a Hubbard U. D4 adds an attraction between pairs of atoms, whose strength goes by their elements, their numbers of neighbours and their estimated charges, and a term for triples. For many elements the pairs' strength can change abruptly with the number of neighbours, which put steps of up to 40 meV per atom in the energies of their measured crystals as we scaled the cells. Such steps turned up with Be, Na, Mg, K, Ca, Cr, Mn, Fe, Co, Ni, Rb, Sr, Tc, Ru, Pd, In, Sn, Cs, Ba, Eu, Re, Os, Tl and Pb, though seldom with some of them. Smaller ones, of up to about 7 meV per atom, also turned up with some of the other elements, most often Mo and W.", "caveats": ["Spin–orbit coupling, which is left out, may narrow this gap. In our tests on 257 tellurides, pooled over methods from PBE and r²SCAN to hybrids and G₀W₀, it took 0.2 eV off the gap in the median, and up to 0.6."]}, "notes": ["Thorium has no stable isotope, so this crystal is radioactive."], "caution": "Some of these results are doubtful; see the notes after them.", "structure": {"origin_choice": 2, "cell": {"a": 4.126, "c": 7.69}, "sites": [["Th", "2c", 0.25, 0.25, 0.1666], ["O", "2a", 0.75, 0.25, 0], ["Te", "2c", 0.25, 0.25, 0.6395]], "relaxed_in": "r²SCAN+D4", "starting_structure": "a measured one from the Crystallography Open Database", "before_relaxation": {"space_group": "P4/nmm", "origin_choice": 2, "cell": {"a": 4.128, "c": 7.558}, "sites": [["Th", "2c", 0.25, 0.25, 0.1708], ["O", "2a", 0.75, 0.25, 0], ["Te", "2c", 0.25, 0.25, 0.6348]]}}, "values": {"volume_Å3_per_atom": 21.82, "density_g_per_cm3": 9.53, "formation_energy_eV_per_atom": -2.929, "band_gap_eV": 0.65, "least_direct_gap_eV": 0.65, "magnetic_order": "none"}, "measured": ["Measured at an unlisted temperature: a = 4.128 Å and c = 7.558 Å (Beck and Dausch, Zeitschrift für anorganische und allgemeine Chemie 571, 162, 1989; COD 1539644). The relaxed volume is 1.6% larger. In the measured cell, the relaxed fractional coordinates put every atom within 0.04 Å of its measured place."], "notes_on_the_results": {"notes": ["Relaxed ThOTe: space group P4/nmm, 6 atoms in the primitive cell, 21.82 Å³ per atom, 9.53 g/cm³", "Neighbours: Th has 4 O at 2.43 Å and 5 Te (4 at 3.28 and 1 at 3.64 Å) [1 more Te at 4.05 Å]. O has 4 Th at 2.43 Å. Te has 5 Th (4 at 3.28 and 1 at 3.64 Å). The shortest Th–Th distance is 3.88 Å.", "DFT ends in this structure from the starting structure. From a learned potential's guess it ends in another form, which isn't clearly lower.", "Formation energy: −2.929 eV per atom, from fcc Th (space group Fm-3m), O₂ molecules and trigonal Te (space group P3_121).", "Magnetism: no moments survive from a start with parallel spins.", "Band gap (r²SCAN+D4): 0.65 eV, direct, at Γ. Spin–orbit coupling, which is left out, may narrow this gap. In our tests on 257 tellurides, pooled over methods from PBE and r²SCAN to hybrids and G₀W₀, it took 0.2 eV off the gap in the median, and up to 0.6."]}, "run_times": {"this_calculation": ["r²SCAN+D4 single point, 6 runs (6 atoms): from 6 s (64 k-points, spin-polarised) to 20 s (512 k-points) on 4 vCPUs (AMD EPYC), summing to 66 s.", "r²SCAN+D4 relaxation, 4 runs (6 atoms): from 9 s (64 k-points, 5 steps) to 25 s (128 k-points, 9 steps) on 4 vCPUs (AMD EPYC), summing to 62 s.", "r²SCAN+D4 single point with band energies, 2 runs (6 atoms, 192 k-points): 5 s (bands at 3 k-points) and 11 s (bands at 108 k-points) on 4 vCPUs (AMD EPYC).", "Together these used 9.6 vCPU-minutes."]}}